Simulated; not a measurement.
{"formula": "Ti3V3Sb2", "space_group": "Pmm2", "property": "altermagnetism and spin splitting", "method": {"name": "r²SCAN", "program": "dft", "known_error": "Its classing of a given order agreed with a second analysis for all 137 antiferromagnets in our tests, so it is as sure as the calculated order and structure."}, "notes": ["The values leave out spin–orbit coupling.", "The remaining notes are on the crystal's structure and ground state.", "r²SCAN can give a metal moments that are too large, or that the real one lacks, and can choose the wrong order.", "r²SCAN's large moments on V made several metals' volumes over 5% too large in our tests."], "caution": "The crystal's structure or ground state is in some doubt; see the notes after the results.", "values": {"is_altermagnet": false, "largest_spin_moment_within_a_sphere_μB": 1.61}, "structure": {"cell": {"a": 5.099, "b": 5.082, "c": 5.101}, "sites": [["Ti", "1a", 0, 0, 0], ["Ti", "2h", 0.5, 0.2494, 0.2535], ["V", "1a", 0, 0, 0.5014], ["V", "2f", 0.2489, 0.5, 0.7548], ["Sb", "1b", 0, 0.5, 0.2569], ["Sb", "1c", 0.5, 0, 0.7514]], "relaxed_in": "r²SCAN", "starting_structure": "a calculated one from the Open Quantum Materials Database"}, "ground_state": {"method": "r²SCAN", "program": "dft", "energy_above_hull_meV_per_atom": 44, "magnetic_order": "antiferromagnetic"}, "notes_on_the_results": {"notes": ["In the calculated order, spins are opposed in all of the V2–V2 pairs at 2.54 Å and in all at 2.56 Å. An element's sites are numbered as they come in the structure. The real crystal's pattern can be another.", "It isn't an altermagnet, since a translation takes one spin's atoms to the other's, which makes the two spins' bands the same at every k-point. None of the orders that were searched is one.", "The remaining notes are on the crystal's structure and ground state.", "In its magnetic order, a distortion strains the crystal by up to 1.0% and shifts atoms by up to 0.04 Å, which is averaged out in the structure that is given."]}}